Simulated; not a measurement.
{"formula": "MoPt", "space_group": "Pmma", "property": "relaxed structure and ground state", "method": {"name": "vdW-DF-cx", "program": "VASP 6.6.1", "in_general": "The crystal is relaxed with density functional theory in VASP, a plane-wave PAW code, using vdW-DF-cx, a nonlocal van der Waals functional, with spin. DFT starts from a learned potential's guess (PET-MAD or PET-OMat) where that lies near the starting structure, and from the starting structure too where the guess goes far. A few collinear magnetic orders are tried wherever a moment survives, and the relaxation keeps the starting symmetry unless such an order lowers it. All this is at 0 K, for perfectly ordered crystals, without zero-point energy, spin–orbit coupling or a Hubbard U. VASP gives the energies, forces and stresses, and our own optimiser moves the atoms and the cell, with the stress corrected for the finite cutoff."}, "structure": {"cell": {"a": 4.464, "b": 2.725, "c": 4.921}, "sites": [["Mo", "2e", 0.25, 0, 0.1637], ["Pt", "2f", 0.25, 0.5, 0.6644]], "relaxed_in": "vdW-DF-cx", "starting_structure": "a calculated one from the Materials Project", "before_relaxation": {"space_group": "Pmma", "cell": {"a": 4.477, "b": 2.734, "c": 4.958}, "sites": [["Mo", "2e", 0.25, 0, 0.1618], ["Pt", "2f", 0.25, 0.5, 0.6627]]}}, "values": {"volume_Å3_per_atom": 14.96, "density_g_per_cm3": 16.15, "formation_energy_eV_per_atom": -0.354, "band_gap_eV": 0.0, "magnetic_order": "none"}, "notes_on_the_results": {"notes": ["Relaxed MoPt: space group Pmma, 4 atoms in the primitive cell, 14.96 Å³ per atom, 16.15 g/cm³", "Neighbours: Mo has 4 Mo (2 at 2.72 and 2 at 2.75 Å) and 8 Pt (4 at 2.75, 2 at 2.81 and 2 at 2.82 Å) [anticuboctahedron]. Pt has 4 Pt (2 at 2.72 and 2 at 2.76 Å) and 8 Mo (4 at 2.75, 2 at 2.81 and 2 at 2.82 Å) [anticuboctahedron].", "Formation energy: −0.354 eV per atom, from bcc Mo (space group Im-3m) and fcc Pt (space group Fm-3m).", "Magnetism: no moments. No lower state came from starting with parallel or opposed spins.", "Band gap (vdW-DF-cx): none, so it is a metal. The density of states at the Fermi level, averaged over about 0.1 eV, is 0.81 per eV per atom."]}, "run_times": {"this_calculation": ["VASP, vdW-DF-cx single point, 9 runs (light settings): from 26 s (4 atoms, 400 k-points) to 2.2 min (8 atoms, 192 k-points, spin-polarised) on 16 vCPUs, summing to 9.3 min.", "The learned potential PET-OMat, finite-difference Hessian to precondition DFT's relaxation, 2 runs (4 atoms): 8 to 9 s each on 4 vCPUs (AMD EPYC).", "VASP, vdW-DF-cx relaxation, 2 runs (4 atoms, 3 steps): 1.7 min (320 k-points) and 4.1 min (1,800 k-points) on 16 vCPUs (AMD EPYC).", "VASP, vdW-DF-cx single point with band energies (4 atoms, 672 k-points, bands at 330 k-points): 92 s on 16 vCPUs (AMD EPYC).", "Together these used 4.5 vCPU-hours."]}}